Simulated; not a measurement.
{"formula": "PbIn2Br4", "space_group": "C2/m", "property": "relaxed structure and formation energy", "method": {"name": "r²SCAN+rVV10", "program": "dft"}, "notes": ["The values with spin–orbit coupling rest on a further run, with no atom moved. All the others leave it out. In our tests on four compounds of Pb, formation energies lay 0.12 eV per atom below measured enthalpies on average without the coupling, and 0.03 below with it.", "The hull is built from a list of measured and predicted phases of these elements, in the same method. Most of those were relaxed by a learned potential and then loosely by DFT, which in a few left the potential's cell as it was.", "Without spin–orbit coupling, which lowers free atoms of Tl, Pb, Bi and Po, the cohesive energy is too high.", "A label such as Br1 counts that element's sites, in the structure's order.", "The formation energy is relative to fcc Pb, fcc In and solid Br₂.", "Without spin–orbit coupling, the gap in r²SCAN+rVV10 of a compound of Pb, Bi or Po can be far wider than the real one, as it is in PbTe and Bi₂Te₃.", "With spin–orbit coupling a gap in r²SCAN+rVV10 is usually too narrow, so it needn't be nearer the real one than the gap without."], "caution": "Some of these results are doubtful; see the notes after them.", "structure": {"cell": {"a": 12.45, "b": 4.558, "c": 9.286, "beta": 119.43}, "sites": [["Pb", "2a", 0, 0, 0], ["In", "4i", 0.3493, 0, 0.3626], ["Br", "4i", 0.0977, 0, 0.369], ["Br", "4i", 0.317, 0, 0.911]], "relaxed_in": "r²SCAN+rVV10", "before_relaxation": {"source": "a calculated one from the Alexandria database", "space_group": "C2/m", "cell": {"a": 16.231, "b": 4.463, "c": 8.888, "beta": 119.34}, "sites": [["Pb", "2a", 0, 0, 0], ["In", "4i", 0.2945, 0, 0.3151], ["Br", "4i", 0.1204, 0, 0.3928], ["Br", "4i", 0.3675, 0, 0.9933]]}}, "values": {"formation_energy_eV_per_atom": -0.839, "energy_above_hull_meV_per_atom": 41, "cohesive_energy_eV_per_atom": 2.89, "band_gap_eV": 1.09, "gap_is_direct": true, "least_direct_gap_eV": 1.09, "density_g_per_cm3": 5.47, "volume_Å3_per_atom": 32.79, "magnetic_order": "none", "formation_energy_with_spin_orbit_eV_per_atom": -0.795, "band_gap_with_spin_orbit_eV": 0.89, "least_direct_gap_with_spin_orbit_eV": 0.89, "dimensions_of_bonding": 3, "is_polar": false, "nearest_neighbours_Å": {"Pb–Br": 3.02, "In–Br": 3.16}, "neighbours": {"Pb": "6 Br (2 at 3.02 and 4 at 3.04 Å) [PbBr₆ octahedron, angles 82 to 98°]", "In": "5 Br (1 at 3.16, 2 at 3.20 and 2 at 3.28 Å) and 1 In at 3.34 Å [2 more Br at 3.82 Å]", "Br1": "1 Pb at 3.02 Å and 3 In (1 at 3.16 and 2 at 3.20 Å)", "Br2": "2 Pb at 3.04 Å and 2 In at 3.28 Å"}, "shortest_distances_of_other_pairs_Å": {"Pb–In": 3.98}, "lowest_mixture_of_other_formulas": [{"formula": "Pb2InBr5", "space_group": "P2_1/c", "share_of_atoms": 0.571, "formation_energy_eV_per_atom": -0.985, "structure_is_by_analogy": true}, {"formula": "InBr", "space_group": "Cmcm", "share_of_atoms": 0.429, "formation_energy_eV_per_atom": -0.741, "structure_is_from": "the Materials Project"}], "energy_above_that_mixture_meV_per_atom": 41}, "notes_on_the_results": {"notes": ["DFT reaches this structure both by itself and after a learned potential has taken the relaxation's first steps. No distortion of lower symmetry was looked for, except any that an order of spins or orbitals brings, so the crystal may be unstable against one.", "The crystal's relaxation moved far from the starting structure.", "Through its 6 Br, Pb shares faces with 2 In, edges with 2 Pb, and corners with 8 In. Through its 5 Br, In shares a face with 1 Pb, edges with 4 In, and corners with 4 Pb.", "No moments survive from a start with parallel spins.", "The band gap is direct, at the zone-boundary point k = (1, 0, −0.5). Here k is in the reciprocal axes of the conventional cell."], "on_the_method": {"known_error": "On compounds with a large volume per atom in our tests, it missed measured formation enthalpies by 0.06 eV per atom and volumes by 1.7% on average. Its competing phases and elements may have used any of our builds. Put on one zero, their energies agreed within 0.13 meV per atom in nine of ten, but about one magnetic run in fifty ended in another state."}}, "run_times": {"relaxation_and_ground_state": ["The learned potential PET-MAD, first guess at the structure, which DFT may not use (7 atoms): 12 s on 4 vCPUs (AMD EPYC).", "r²SCAN+rVV10 single point, 3 runs (7 atoms): from 5 s (30 k-points) to 15 s (45 k-points, spin-polarised) on 4 vCPUs (Intel Xeon), summing to 31 s.", "r²SCAN+rVV10 relaxation, 3 runs (7 atoms): from 16 s (30 k-points, 5 steps) to 18 s (45 k-points, 8 steps) on 4 vCPUs (Intel Xeon), summing to 51 s.", "r²SCAN+rVV10 relaxation (7 atoms, 180 k-points, 3 steps): 9 s on 16 vCPUs (Intel Xeon).", "r²SCAN+rVV10 single point with band energies (7 atoms, 50 k-points, bands at 90 k-points): 11 s on 16 vCPUs (Intel Xeon).", "r²SCAN+rVV10 single point with band energies (7 atoms, 50 k-points, bands at 15 k-points): 8 s on 4 vCPUs (Intel Xeon).", "r²SCAN+rVV10+SOC single point with band energies, 2 runs (7 atoms, 30 k-points): 3 s (bands at 10 k-points) and 17 s (with a search for the band edges over many further k-points) on 16 vCPUs.", "Together these used 17 vCPU-minutes."]}}